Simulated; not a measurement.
{"kind": "the pinning of a ferroelectric domain wall by a point defect", "material": "HfO₂", "phase": "the polar orthorhombic phase (Pca2₁), with its long axis a, its polar and spacer layers of oxygen stacked along b, and its polar axis c. Its non-polar parent is taken as the cubic fluorite", "condition": "on its own relaxed lattice", "wall": "180° wall on (010), with the tetragonal pattern reversed and the polar layers in register, which is locally Pbca", "domains": "B is A under the operation (a,b,−c) about a cation's site of the cubic fluorite. The tetragonal pattern is the oxygen columns' alternating shift along a.", "route": "As the wall moves, each oxygen stays within its own tetrahedron of cations. A layer at the wall can shear into the monoclinic phase, which may be lower, and isn't counted as a form of this wall.", "defect": "a vacancy of O, with a charge of +2", "site": "at (0.25, 0.75, 0.25) of the non-polar parent's cell. The oxygen's site has 3 cation neighbours in A and 3 in B", "method": "Plane-wave PAW DFT at 0 K, with no applied field and no zero-point energy, in our DFT code, whose builds are named with the runs below. The main method is r²SCAN+rVV10, on whose forces the structures were relaxed. The periodic cell has 168 sites and two walls, and is 35 Å long. Its vectors are held at the clean cell's, midway through a step. The defect repeats every 7.3 Å along the wall, one to 53 Å², and every energy is for that area. A uniform background balances its charge, with no correction. Its images make a charged sheet, whose field can attract a wall that is more polarisable than a domain. One wall was put at 4 places, 5.0 Å apart. At each, the defect began on its own site, wherever the switching had carried that, and its diffusion wasn't searched. Deep in a domain the defect lies 12.5 Å or more from either wall. Each time DFT relaxed it, the learned potential PET-MAD then relaxed 11 shaken copies, and DFT tried the lowest other forms that it found, and those from the wall's other places, if any. PET-MAD also relaxed up to 23 starts each time with one nearby oxygen moved by about 1 Å. DFT tried up to three low forms from those, and any like forms from the other places, short of a hop, which lowered none of the structures. Switching carries the defect along, and a wall that leaves it behind wasn't calculated. A wall's stated distance leaves out any slide or lean of under a fifth of a step. At its lowest place, the host's moves and any empty site count from a clean cell whose wall lies only about there, which can shift them by 0.1 Å or more. A climbing elastic band joins each place to the next. It began on the clean wall's path, and on another too where PET-MAD found a lower one from other orders of the moving rows. The values in r²SCAN, PBEsol, LDA and HSE06 are single points on the main method's structures, stretched to each one's own lattice, which tend to agree better than separate relaxations would. Our DFT code's energies are on a shifted 2×2×1 k-mesh, at a cutoff of 540 eV (510 in HSE06). Its search for lower electronic states was on for each of those points, which were closed shells, without spin.", "numerical_checks": "For 55 cases in AlN, GaN and ZnO, a cell of 1.5 or 2 times the area, with longer columns, changed 54 bindings by 0.012 eV on average (7% of their mean size, and 0.15 eV at most, though some under 0.04 eV rose by half or more), and one by 0.22 eV, or 46% (GaN's N vacancy with a charge of +3, which took another form in the wider cell). But the barrier through the defect, less the clean wall's, fell in 46 of the 47 that have one, on average by about 100% of its mean size, and in nine enough to change its sign. For three defects in PbTiO₃, at 2.25 times the area, those two changes were 27% and 87%. For six at HfO₂'s Pbca wall, at twice the area, they were 7% and 104%, and for a charged vacancy the second changed sign. At another of HfO₂'s (010) walls three bindings fell by 8 to 38%, most for a charged vacancy that had held the wall partway through a step. So barriers, and such bindings, hold only for the cell that is named. Other walls of fluorites, and the niobates, hadn't been compared so. In 16 cases VASP's bindings on the same structures differed by 4% on average. Three times as many shaken copies changed none of 15 defects in AlN, HfO₂ and PbTiO₃ by over 1 meV, but shakes can miss a lower form altogether. Only fluorites can have had such starts, and the method says if they did. ", "series": ["The 180° wall on (010), with the tetragonal pattern reversed and the polar layers in register, which is locally Pbca, moving so that each oxygen stays within its own tetrahedron of cations, in HfO₂, on its own relaxed lattice, with a defect at (0.25, 0.75, 0.25) of the non-polar parent's cell, in a supercell of 168 sites, changing the defect", "The 180° wall on (010), with the tetragonal pattern reversed and the polar layers in register, which is locally Pbca, moving so that each oxygen stays within its own tetrahedron of cations, with a vacancy of O, with a charge of +2, at (0.25, 0.75, 0.25) of the non-polar parent's cell, in a supercell of 168 sites, changing the crystal"], "lab_check": "No measured wall energy, barrier or binding energy was found for HfO₂ or ZrO₂, so these values are unchecked. Of the first twelve 180° walls calculated in Hf₀.₅Zr₀.₅O₂, the main method's lowest is the one that is locally Pbca, which is the one that has been imaged (PMC8814215). That is a weak test, since earlier calculations agree. A preprint's line scans find more La at two of HfO₂'s walls than in the domains (arXiv:2603.15041), and our mark, set beforehand, was that La paired with a vacancy binds by over 0.05 eV at more than half of the walls. It does so at four of the six that were calculated, one of them by only 0.07 eV, and the other two give no binding, since the vacancy hops. That too is weak, as it tests only a sign, and our rule for telling a hop was settled after those runs.", "frame": "The wall lies in the xy plane, with the domain A above it and B below, and a step moves it upwards, so that B grows. From the non-polar parent, A's cations are shifted against its anions towards +x, and B's towards −x, and at a 90° wall both towards +z as well. A row is a line of atoms along x.", "meanings": "The binding energy is how far the lowest of the wall's places lies below the defect deep in the domain that it prefers. It's about zero or negative for a defect that repels the wall. It's counted from the named site, and another may be far lower even in a domain. The highest climb is the largest rise from any place to a later one as the wall passes, where steps beyond those calculated are taken to have the clean barrier.", "binding_energy_eV": {"r²SCAN+rVV10": -0.002, "r²SCAN": -0.002, "PBEsol": -0.002, "LDA": -0.003, "HSE06": -0.002}, "energy_deep_in_B_less_that_deep_in_A_eV": {"r²SCAN+rVV10": 0.0, "r²SCAN": 0.0, "PBEsol": 0.0, "LDA": 0.0, "HSE06": -0.001}, "clean_wall's_barrier_eV": {"r²SCAN+rVV10": 2.124, "r²SCAN": 2.063, "PBEsol": 1.937, "LDA": 1.975, "HSE06": 1.934}, "barrier_of_the_step_through_the_defect_upwards_and_downwards_eV": {"r²SCAN+rVV10": [0.7, 0.613], "r²SCAN": [0.711, 0.632], "PBEsol": [0.656, 0.568], "LDA": [0.629, 0.529], "HSE06": [0.622, 0.549]}, "highest_climb_to_pass_the_defect_upwards_and_downwards_eV": {"r²SCAN+rVV10": [2.129, 2.129], "r²SCAN": [2.162, 2.162], "PBEsol": [1.98, 1.98], "LDA": [1.975, 1.975], "HSE06": [1.982, 1.983]}, "agreement": "Every method puts the defect's binding energy to the wall within 0.02 of zero. The methods agree on the sign of the barrier of the step through the defect, as the mean of its two directions, less the clean wall's, and span 10% of the largest value. The methods include one that is about zero for the highest climb to pass the defect, in the harder direction, less the clean wall's barrier, and span 100% of the largest value.", "as_the_wall_passes": {"states": ["defect deep in A", "wall 7.5 Å below the defect", "top of band 1", "wall 2.5 Å below the defect", "top of band 2", "wall 2.5 Å above the defect", "top of band 3", "wall 7.5 Å above the defect", "defect deep in B"], "energies_eV": {"r²SCAN+rVV10": [0.0, 0.002, 2.129, 0.047, 0.746, 0.133, 1.704, 0.028, 0.0], "r²SCAN": [0.0, 0.002, 2.162, 0.044, 0.755, 0.123, 1.722, 0.03, 0.0], "PBEsol": [0.0, 0.002, 1.98, 0.037, 0.693, 0.125, 1.551, 0.027, 0.0], "LDA": [0.0, 0.003, 1.898, 0.039, 0.668, 0.138, 1.474, 0.025, 0.0], "HSE06": [0.0, 0.001, 1.982, 0.048, 0.67, 0.121, 1.542, 0.033, -0.001]}}, "in_r²SCAN+rVV10": {"clean_wall_energy_mJ_per_m2": -39, "single_domain": {"lattice_Å": {"a": 5.231, "b": 5.018, "c": 5.043}, "change_of_polarisation_as_the_wall_passes_by_Berry_phases_µC_per_cm2": 108.0}, "deep_in_A": {"a vacancy of O": {"distances_of_the_nearest_counter_ions_from_the_empty_site_Å": [2.29, 2.29, 2.37, 3.22]}, "furthest_move_of_a_host_atom": "O, by 0.36 Å"}, "deep_in_B": {"a vacancy of O": {"distances_of_the_nearest_counter_ions_from_the_empty_site_Å": [2.29, 2.29, 2.37, 3.22]}, "furthest_move_of_a_host_atom": "O, by 0.36 Å"}, "at_the_lowest_of_the_wall's_places": {"a vacancy of O": {"distances_of_the_nearest_counter_ions_from_the_empty_site_Å": [2.29, 2.3, 2.37, 3.23]}, "furthest_move_of_a_host_atom": "O, by 0.36 Å"}}, "from_the_last_filled_level_to_the_first_empty_one_on_the_k-mesh_deep_in_A_deep_in_B_and_at_the_lowest_place_eV": {"about": "The charged sheet bends the bands across this cell, which can narrow these by 1 eV or more, and in a squat cell its images can widen them. So they're neither the crystal's gap nor a lone defect's level.", "r²SCAN+rVV10": [3.26, 3.26, 3.26], "HSE06": [4.26, 4.26, 4.26], "with_the_walls_and_no_defect": {"r²SCAN+rVV10": 5.1, "HSE06": 6.25}}, "structure_in_r²SCAN+rVV10": {"about": "The atoms within 3.9 Å of the defect at the lowest of the wall's places, in Å from it.", "atoms": ["O 0.554 -0.767 1.989", "Hf -0.803 0.961 -1.912", "Hf 1.960 0.544 1.071", "Hf -0.789 -1.974 1.036", "O 0.115 2.347 -0.616", "O -2.296 -1.122 -0.115", "O 0.505 -0.611 -2.519", "O 0.084 -2.573 -0.660", "O 0.529 1.797 1.943", "O 2.548 -1.152 -0.045", "O -2.462 1.446 -0.703", "O 2.658 1.471 -0.599", "O -1.961 -0.584 2.329", "Hf 1.819 -2.045 -1.718", "Hf -3.211 0.491 0.975", "O -2.024 -0.495 -2.723", "O -2.006 2.081 1.931", "Hf -0.751 0.825 3.340", "Hf -0.700 3.410 0.974", "O 0.559 1.993 -3.112"]}, "run_times": ["r²SCAN+rVV10 relaxation of the unit cell in our DFT code, with starts or steps proposed by the learned potential PET-MAD, and its Berry phases (12 atoms): 73 s on 8 vCPUs (AMD EPYC).", "r²SCAN+rVV10 relaxations and elastic bands of a clean wall in our DFT code, with starts or steps proposed by the learned potential PET-MAD and a rough term for long-range fields (84 atoms): 2,185 s on 16 vCPUs (AMD EPYC).", "r²SCAN+rVV10 single points in our DFT code, with a search for lower electronic states, 3 runs (84 to 168 atoms): 265 to 2,876 s each on 16 vCPUs (AMD EPYC, AMD EPYC 9755).", "r²SCAN+rVV10 relaxations and elastic bands of the clean wall in the defect's cell, in our DFT code, with starts or steps proposed by the learned potential PET-MAD (168 atoms): 2,914 s on 16 vCPUs (AMD EPYC).", "r²SCAN+rVV10 relaxations of the defect with the wall at one place, in our DFT code, with starts or steps proposed by the learned potential PET-MAD, 6 runs (167 atoms): 397 to 898 s each on 16 vCPUs (Intel Xeon).", "r²SCAN+rVV10 relaxations in our DFT code, where the defect's forms at the wall's places differed, from each other's: 7 s on 16 vCPUs (Intel Xeon).", "a search by the learned potential PET-MAD for forms of the defect with one anion moved far, and r²SCAN+rVV10 relaxations in our DFT code of any low ones, 6 runs: 178 to 261 s each on 16 vCPUs (Intel Xeon).", "r²SCAN+rVV10 elastic bands of one step of the wall, in our DFT code, with starts or steps proposed by the learned potential PET-MAD, 3 runs (167 atoms): 1,970 to 4,229 s each on 16 vCPUs (AMD EPYC, Intel Xeon).", "r²SCAN+rVV10 elastic band in our DFT code, repeated with more images, with starts or steps proposed by the learned potential PET-MAD (167 atoms): 1,578 s on 16 vCPUs (AMD EPYC).", "r²SCAN relaxation of the unit cell in our DFT code, with starts or steps proposed by the learned potential PET-MAD, and its Berry phases (12 atoms): 61 s on 8 vCPUs (AMD EPYC).", "r²SCAN single points in our DFT code, with a search for lower electronic states, 2 runs (167 to 168 atoms): 803 to 1,119 s each on 16 vCPUs (AMD EPYC 9R45, Intel Xeon).", "PBEsol relaxation of the unit cell in our DFT code, with starts or steps proposed by the learned potential PET-MAD, and its Berry phases (12 atoms): 63 s on 8 vCPUs (AMD EPYC).", "PBEsol single points in our DFT code, with a search for lower electronic states, 2 runs (167 to 168 atoms): 190 to 636 s each on 16 vCPUs (AMD EPYC 9755, Intel Xeon).", "LDA relaxation of the unit cell in our DFT code, with starts or steps proposed by the learned potential PET-MAD, and its Berry phases (12 atoms): 55 s on 8 vCPUs (AMD EPYC).", "LDA single points in our DFT code, with a search for lower electronic states, 2 runs (167 to 168 atoms): 209 to 549 s each on 16 vCPUs (AMD EPYC, Intel Xeon).", "HSE06 relaxation of the unit cell in our DFT code, with starts or steps proposed by the learned potential PET-MAD (12 atoms): 63 s on 8 vCPUs (AMD EPYC).", "HSE06 single points in our DFT code, with a search for lower electronic states (168 atoms): 111 s on one H100.", "HSE06 single points in our DFT code, with a search for lower electronic states (167 atoms): 26,677 s on 16 vCPUs (Intel Xeon)."]}